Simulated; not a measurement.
{"formula": "K3Al2H9", "space_group": "P6_3/mmc", "property": "refractive index and optical absorption", "method": {"name": "r²SCAN by independent particles, moved to HSE06's gap, without excitons, local fields, phonons or spin–orbit coupling", "program": "dft", "known_error": "In our tests on 54 crystals with direct gaps over 1.2 eV, it missed the refractive index measured below the gap by 3% on average, while Abbe numbers were about a quarter too high, and absorption near the edge was often only half the measured."}, "notes": ["Coordinates of k are in the reciprocal axes of the conventional cell.", "The remaining notes are on the crystal's structure and ground state.", "The gap in r²SCAN is typically 20 to 30% too narrow, by our tests."], "values": {"refractive_index_at_long_wavelengths": 1.67, "electronic_permittivity": 2.79, "refractive_index_at_589_nm": 1.7, "refractive_index_at_589_nm_by_polarisation": {"across c": 1.69, "along c": 1.73}, "birefringence_at_long_wavelengths": 0.04, "birefringence_at_589_nm": 0.045, "abbe_number": 30, "onset_of_direct_absorption_at_1_per_μm_eV": 5.12, "onset_above_band_gap_eV": 0.98, "onset_of_direct_absorption_at_10_per_μm_eV": 6.2, "direct_absorption_at_589_nm_per_μm": 0, "efficiency_of_an_ideal_solar_cell_0.5_μm_thick_by_direct_absorption_percent": 0.0}, "structure": {"cell": {"a": 5.676, "c": 14.085}, "sites": [["K", "2b", 0, 0, 0.25], ["K", "4f", "1/3", "2/3", 0.0782], ["Al", "4f", "1/3", "2/3", 0.6586], ["H", "6h", 0.5316, 0.0632, 0.25], ["H", "12k", 0.1844, 0.3688, 0.601]], "relaxed_in": "r²SCAN", "starting_structure": "a calculated one from the Alexandria database"}, "ground_state": {"method": "r²SCAN", "program": "dft", "energy_above_hull_meV_per_atom": 0, "magnetic_order": "none"}, "notes_on_the_results": {"notes": ["Every transition is moved up by 0.56 eV, which makes the least direct gap 4.44 eV, as in HSE06. The band gap in HSE06 is 4.13 eV, and without phonons nothing is absorbed between the two.", "The transition across r²SCAN's least direct gap, at a point near k = (0, 0, 0.22), is forbidden or nearly so: its Kane energy 2|p|²/m is under 0.01 eV. The first transition at that point whose mean Kane energy is 1 eV or more lies 1.69 eV higher.", "Direct absorption that is under 1 per μm, but can still matter in a thick piece, begins at the least direct gap of 4.44 eV.", "Some polarisation reaches 1 per μm at 5.03 eV, and at 5.71 eV all of them do, a spread of 0.68 eV. By axis, it is first reached at 5.03 eV across c and 5.71 eV along c.", "Up to 11 eV, the mean ε₂, smoothed by 0.1 eV, has a peak of 7.4 at 7.9 eV.", "The onsets share the error of HSE06's gap. In our tests on crystals other than halides to which it gave 4 to 6 eV, HSE06 missed 14 measured band gaps by 0.4 eV on average, nearly always too narrow, and 28 edges of absorption by as much, either way."]}, "run_times": {"this_property": ["HSE06 single point with band energies (28 atoms, 32 k-points, bands at 4 k-points): 20 s on 16 vCPUs (Intel Xeon).", "r²SCAN single point with independent-particle optics (28 atoms, 50 k-points, 126 bands, k·p interpolation between the k-points): 60 s on 4 vCPUs (Intel Xeon).", "r²SCAN single point with independent-particle optics (28 atoms, 50 k-points, 1 k-point for the optics, 49 empty bands): 14 s on 4 vCPUs (Intel Xeon).", "Together these used 10 vCPU-minutes."]}}